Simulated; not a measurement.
{"formula": "InAl3As4", "space_group": "P-43m", "property": "shifts of the vibrations at Γ with pressure", "method": {"name": "harmonic modes at Γ, from force constants by perturbation theory in r²SCAN, in cells with 2% less and more volume, with the shape and atoms relaxed", "program": "The DFT code, with our own scripts for the modes and their slopes", "known_error": "In our tests on 14 insulators without moments, half of 62 measured slopes, all under 10 cm⁻¹ per GPa, were met within 0.4, and nine in ten within 1.1."}, "notes": ["A Grüneisen parameter is −d ln ν/d ln V, and a slope is that times the frequency over the bulk modulus, both at zero pressure and 0 K.", "In our tests, two codes' Grüneisen parameters differed by up to 0.15 for lines above 170 cm⁻¹, and mostly by up to 0.4 for those from 90 to 150, and none under 90 was compared. For a line near 90 cm⁻¹ that pressure softens fast, they were −5.9 and −4.4.", "Polar modes are taken at their transverse frequencies.", "The remaining notes are on the crystal's structure and ground state.", "The gap in r²SCAN is typically 20 to 30% too narrow, by our tests."], "values": {"highest_mode_slope_cm-1_per_GPa": 5.5, "highest_mode_gruneisen_parameter": 1.06, "least_gruneisen_parameter_of_modes_from_50_cm-1": -1.4, "modes": [{"frequency_cm-1": 76, "symmetry": "T2", "allowed_in": "Raman and infrared", "gruneisen_parameter": -1.4, "slope_cm-1_per_GPa": -1.6, "kinetic_energy_and_motion": "As 50%, In 37%"}, {"frequency_cm-1": 108, "symmetry": "T1", "allowed_in": "neither Raman nor infrared", "gruneisen_parameter": -1.1, "slope_cm-1_per_GPa": -1.7, "kinetic_energy_and_motion": "As 72%, Al 28%"}, {"frequency_cm-1": 212, "symmetry": "E", "allowed_in": "Raman", "gruneisen_parameter": 1.18, "slope_cm-1_per_GPa": 3.5, "kinetic_energy_and_motion": "As 100%"}, {"frequency_cm-1": 213, "symmetry": "A1", "allowed_in": "Raman", "gruneisen_parameter": 1.08, "slope_cm-1_per_GPa": 3.2, "kinetic_energy_and_motion": "As 100%; stretches In–As"}, {"frequency_cm-1": 222, "symmetry": "T2", "allowed_in": "Raman and infrared", "gruneisen_parameter": 1.25, "slope_cm-1_per_GPa": 3.9, "kinetic_energy_and_motion": "As 60%, In 39%; stretches In–As"}, {"frequency_cm-1": 313, "symmetry": "T1", "allowed_in": "neither Raman nor infrared", "gruneisen_parameter": 1.76, "slope_cm-1_per_GPa": 7.8, "kinetic_energy_and_motion": "Al 72%, As 28%; stretches Al–As"}, {"frequency_cm-1": 346, "symmetry": "T2", "allowed_in": "Raman and infrared", "gruneisen_parameter": 1.44, "slope_cm-1_per_GPa": 7.0, "kinetic_energy_and_motion": "Al 74%, As 26%; stretches Al–As"}, {"frequency_cm-1": 368, "symmetry": "T2", "allowed_in": "Raman and infrared", "gruneisen_parameter": 1.06, "slope_cm-1_per_GPa": 5.5, "kinetic_energy_and_motion": "Al 96%; stretches Al–As"}], "bulk_modulus_GPa": 71}, "structure": {"cell": {"a": 5.78}, "sites": [["In", "1a", 0, 0, 0], ["Al", "3c", 0, 0.5, 0.5], ["As", "4e", 0.2606, 0.2606, 0.2606]], "relaxed_in": "r²SCAN", "starting_structure": "an ordered model of a disordered alloy, made by putting other elements into a structure from the Materials Project or the Crystallography Open Database and relaxing it with the learned potential PET-OMat"}, "ground_state": {"method": "r²SCAN", "program": "dft", "energy_above_hull_meV_per_atom": 11, "magnetic_order": "none"}, "notes_on_the_results": {"notes": ["A separate calculation of its harmonic spectrum, by frozen waves, found no imaginary mode at its own wavevectors."]}, "run_times": {"this_property": ["r²SCAN relaxation in a fixed cell, 3 runs (8 atoms, 256 k-points): from 12 s (2 steps) to 16 s (3 steps) on 4 vCPUs (AMD EPYC), summing to 42 s.", "r²SCAN DFPT Γ-point phonons with their ground state, 3 runs (8 atoms, 5×5×5 k-mesh): 12 to 15 s each on 16 vCPUs (AMD EPYC), summing to 42 s.", "Together these used 14 vCPU-minutes."]}}